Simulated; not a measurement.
{"formula": "Pd4GeSe8", "space_group": "R-3m", "property": "Bader charges", "method": {"name": "r²SCAN, with Bader's analysis of the density", "program": "our DFT code", "known_error": "In our tests on over 100 crystals, our DFT code's and VASP's mean charges of an element differed by 0.01 e in the median, and by about 0.3 e at most, in perchlorates, where our DFT code's match a calculation with all the electrons."}, "notes": ["Sites are numbered by element in the order of the structure's list, and are given only where an element's atoms differ by 0.05 e or more.", "A Bader charge is not an oxidation state: in a salt it's usually smaller, and in an alloy it also counts how the atoms share the space.", "Our own script averages the atoms' charges, and gives any maximum of the density on a bond between two like atoms of a non-metal or metalloid to those atoms.", "Electrons between the atoms, as in an electride, count as an atom's unless the density has a maximum there."], "structure": {"cell": {"a": 7.472, "c": 17.909}, "sites": [["Pd", "3a", 0, 0, 0], ["Pd", "9e", 0.5, 0, 0], ["Ge", "3b", 0, 0, 0.5], ["Se", "6c", 0, 0, 0.2591], ["Se", "18h", 0.1618, 0.8382, 0.5907]], "relaxed_in": "r²SCAN", "starting_structure": "a calculated one from the Alexandria database"}, "values": {"mean_charges_e": {"Pd": 0.31, "Ge": 0.77, "Se": -0.25}, "charges_of_unlike_sites_e": {"Pd1": 0.23, "Pd2": 0.33, "Se1": -0.2, "Se2": -0.27}, "mean_basin_volumes_Å3": {"Pd": 15.9, "Ge": 15.5, "Se": 26.2}}, "ground_state": {"method": "r²SCAN", "program": "our DFT code", "energy_above_hull_meV_per_atom": 88, "magnetic_order": "none"}, "run_times": {"this_property": ["Our DFT code, r²SCAN single point with Bader charges (13 atoms, 7×7×7 k-mesh): 60 s on 4 vCPUs (Intel Xeon)."]}}